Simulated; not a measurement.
{"conductor": "WSi2 (C11b)", "fault": "Si-rich antiphase boundary on (0 0 1), with the vector 1/3[0 0 1]", "series": ["Planar faults in WSi2 (C11b)", "The Si-rich antiphase boundary on (0 0 1), with the vector 1/3[0 0 1], in C11b conductors"], "method_of_the_energies": "Plane-wave PAW DFT in our DFT code, at 0 K, without vibrations or spin–orbit coupling. The periodic cell has 34 atoms, and two faults about 22 Å apart, which an inversion makes alike. r²SCAN relaxed its atoms (to 0.015 eV/Å, on a coarser mesh, and without the program's test for saddles) and its third vector. The energies are single points on a mesh of 1,156 k-points in the whole zone, in 2 layers along the normal, with a Gaussian smearing of 0.15 eV extrapolated to none, and with the search for lower electronic states on. Those in PBEsol and RPBE are on r²SCAN's structures, scaled evenly to each method's own bulk volume. The plane waves fade out smoothly around 450 eV in r²SCAN, 450 eV in PBEsol and 450 eV in RPBE. The fault's energy is the excess over the perfect crystal, on the same k-points in the plane, so that much of their error cancels. This fault is off the crystal's composition, so its energy depends on the chemical potential of Si. It's given at that of elemental Si, the highest possible, at which the compound needn't be stable. It rises by 3.11 J/m² for each eV by which that potential is lower.", "method_of_the_resistance": "Landauer transmission at zero bias between two semi-infinite perfect crystals, from plane-wave PAW DFT in our DFT code, in r²SCAN, PBEsol, LAK (the meta-GGA of Lebeda, Aschebrock and Kümmel) and PBEsol+SOC (with spin–orbit coupling), all on one structure. The junction's potential comes from a slab of 56 atoms, with about 25 Å or more of each crystal, k-points that span 38 Å or more, a Gaussian smearing of 0.1 eV and no search for lower electronic states. The program then solved that slab again with Fermi–Dirac occupations at 300 K, on k-points that it chose for an error of 2% in the resistance (2116 inequivalent ones in r²SCAN, where the table of runs counts the first run's). Each crystal's potential comes from a bulk run of its own. The plane waves fade out smoothly around 330 eV in r²SCAN, 330 eV in PBEsol, 570 eV in LAK and 330 eV in PBEsol+SOC. The conductance per area, G, is averaged over the electrons' energies at 300 K, with the atoms at rest, and is summed over 2,133 inequivalent k-points in r²SCAN, which the program refined. With G₁ and G₂ the perfect crystals' ballistic conductances, the specific resistance is 1/G − (1/G₁ + 1/G₂)/2, a formula that takes the arriving electrons' directions to be randomised. 1 fΩ m² is 10⁻¹⁵ Ω m². The junction is one fault of the periodic cell, cut midway to the next on each side, and not relaxed again.", "structure_found_by": "The crystal above a plane was moved by the vector, which has a part along the normal, so that atomic layers are missing or doubled there. The plane's place was chosen to leave it Si-rich. r²SCAN relaxed that from a shaken start, in its smallest repeat. So it's the sharp fault, with no search for a wider or rebuilt one.", "tests": "For four faults in Cu, Ru and NiAl, a cell about 1.5 times as long, on finer meshes, changed the energy by under 1% and the resistance by under 3%. On 15 ordered grain boundaries in 11 conductors, 25 Å of each crystal in the slab changed the resistance by at most 0.5%. As a second code, SIESTA with TBtrans repeated 21 of our smaller general boundaries and faults in PBEsol, on the same structures and by the same formula. Of those, 9 had guests, and all were drawn at random. Our DFT code's whole resistance differed from SIESTA's by a median 0.9%, and by at most 19%.", "lab_check": "We found no usable measurement of the resistance of a boundary or fault in such a compound. On elemental metals' clean boundaries this method missed its lab check, as in earlier studies, since real polycrystals resisted up to several times as much. These energies haven't been compared with measurements.", "geometry": {"r²SCAN_lattice_constants_A": [3.212, 3.212, 7.804], "further_slide_as_it_relaxed_A": 0.0, "Si_atoms_beyond_the_formula's_per_nm2": 19.4}, "doubts": ["Some of these results are doubtful; see the notes after them."], "energy_at_the_chemical_potential_of_elemental_Si_J_m2": {"r²SCAN": 3.811, "PBEsol": 2.872, "RPBE": 3.245}, "resistance": {"r²SCAN": {"specific_resistance_fOhm_m2": 2.61, "conductance_per_fOhm_m2": 0.1002, "perfect_crystal's_ballistic_conductance_per_fOhm_m2": 0.136, "percent_of_channels_reflected": 26.2, "program's_estimate_of_the_k_sum's_error_in_the_conductance_percent": 0.8}, "PBEsol": {"specific_resistance_fOhm_m2": 2.2, "conductance_per_fOhm_m2": 0.1129, "perfect_crystal's_ballistic_conductance_per_fOhm_m2": 0.15, "percent_of_channels_reflected": 24.8, "program's_estimate_of_the_k_sum's_error_in_the_conductance_percent": 0.9}, "LAK": {"specific_resistance_fOhm_m2": 2.8, "conductance_per_fOhm_m2": 0.09362, "perfect_crystal's_ballistic_conductance_per_fOhm_m2": 0.127, "percent_of_channels_reflected": 26.2, "program's_estimate_of_the_k_sum's_error_in_the_conductance_percent": 0.8}, "PBEsol+SOC": {"specific_resistance_fOhm_m2": 2.46, "conductance_per_fOhm_m2": 0.108, "perfect_crystal's_ballistic_conductance_per_fOhm_m2": 0.147, "percent_of_channels_reflected": 26.5, "program's_estimate_of_the_k_sum's_error_in_the_conductance_percent": 1.2}}, "its_range_across_methods_as_percent_of_their_mean": 24.1, "resistivity_that_one_such_fault_across_a_line_every_10_nm_would_add_uOhm_cm": {"r²SCAN": 26.1, "PBEsol": 22.0, "LAK": 28.0, "PBEsol+SOC": 24.6}, "copper_by_the_same_methods": {"of": "the mean of six asymmetric high-angle grain boundaries", "specific_resistance_fOhm_m2": {"r²SCAN": 0.185, "PBEsol": 0.184, "LAK": 0.19}, "this_one's_over_that": {"r²SCAN": 14, "PBEsol": 12, "LAK": 15}}, "the_fault": {"about": "In r²SCAN, against the perfect crystal with as many atoms, so that the excess volume and the changes in pairs include the change of composition. An atom is disturbed if its dozen or so nearest neighbours lie, as a root mean square, over 0.26 Å from their places on either side, where one of the wrong element counts as missing.", "repeat's_area_A2": 10.3, "excess_volume_A3_per_A2": -0.18, "disturbed_atoms_per_nm2": 38.8, "thickness_of_their_layer_A": 3.9, "change_in_pairs_within_2.92_A_per_nm2": {"Si–Si": 64.6, "Si–W": -64.6, "W–W": 0.0}, "shortest_distances_A": {"Si–Si": {"here": 2.42, "in_the_bulk": 2.58}, "Si–W": {"here": 2.57, "in_the_bulk": 2.61}, "W–W": {"here": 3.21, "in_the_bulk": 3.21}}, "roomiest_hole's_distance_to_its_atoms_A": {"here": 1.76, "in_the_bulk": 1.74}}, "structure": {"repeat_in_the_plane_A": [[3.2116, 0.0, 0.0], [0.0, 3.2116, 0.0]], "lower_crystal": {"fills_the_heights_below_A": -0.644, "vectors_A": [[0.0, 3.2116, 0.0], [-3.2116, 0.0, 0.0], [1.6058, -1.6058, 3.9019]], "atoms_A": [["W", 0.0, 0.0, 0.0], ["Si", 0.0, 0.0, 2.613], ["Si", 0.0, 0.0, 5.191]]}, "atoms_between_A": [["W", 0.0, 0.0, 0.0], ["Si", 1.606, 1.606, 1.288], ["Si", 0.001, 0.0, 2.609], ["W", 1.607, 1.606, 3.909], ["Si", 0.001, 0.0, 5.189], ["Si", 1.607, 1.606, 6.49], ["W", 0.001, 0.0, 7.827], ["Si", 1.607, 1.605, 9.028], ["Si", -0.002, 3.206, 10.481], ["Si", 1.601, 1.597, 11.445], ["Si", 3.204, 3.198, 12.898], ["W", 1.597, 1.592, 14.099], ["Si", 3.203, 3.198, 15.436], ["Si", 1.597, 1.592, 16.737], ["W", 3.203, 3.198, 18.017], ["Si", 1.597, 1.593, 19.317], ["Si", 3.203, 3.198, 20.638], ["W", 1.597, 1.593, 21.926]], "upper_crystal": {"fills_the_heights_above_A": 22.57, "vectors_A": [[0.0, 3.2116, 0.0], [-3.2116, 0.0, 0.0], [1.6058, -1.6058, 3.9019]], "atoms_A": [["W", 1.597, 1.593, 21.926], ["Si", 1.597, 1.593, 24.539], ["Si", 1.597, 1.593, 27.116]]}}, "notes_on_the_results": {"doubts": ["In r²SCAN, PBEsol, LAK and PBEsol+SOC: a crystal has few channels. ", "In PBEsol+SOC: the program didn't reach its target for the k-points."]}, "run_times": ["r²SCAN relaxation of the bulk, in our DFT code (3 atoms): 50 s on 16 vCPUs (AMD EPYC).", "r²SCAN relaxation of the faulted cell, in our DFT code (34 atoms): 341 s on 16 vCPUs (Intel Xeon).", "r²SCAN single points of the grains' perfect crystals, in our DFT code, 2 runs (3 atoms): 22 to 197 s each on 16 vCPUs (Intel Xeon, Intel Xeon 6975P-C).", "r²SCAN single point of the bicrystal, in our DFT code (34 atoms): 965 s on 16 vCPUs (Intel Xeon).", "PBEsol relaxation of the bulk, in our DFT code, 2 runs (2 to 3 atoms): 7 to 18 s each on one H200.", "PBEsol single point of the bicrystal, in our DFT code (34 atoms): 419 s on 16 vCPUs (Intel Xeon 6975P-C).", "PBEsol single points of the grains' perfect crystals, in our DFT code (3 atoms): 98 s on 16 vCPUs (Intel Xeon 6975P-C).", "RPBE relaxation of the bulk, in our DFT code, 2 runs (2 to 3 atoms): 6 to 15 s each on one H200.", "RPBE single point of the bicrystal, in our DFT code, in which at least one calculation stopped for want of memory: 247 s on 16 vCPUs (AMD EPYC).", "RPBE single point of the bicrystal, in our DFT code (34 atoms): 371 s on 32 vCPUs (Intel Xeon).", "RPBE single points of the grains' perfect crystals, in our DFT code (3 atoms): 164 s on 16 vCPUs (AMD EPYC 9755).", "r²SCAN relaxation of the bulk, in our DFT code (2 atoms): 6 s on one H200.", "r²SCAN single point of elemental Si, in our DFT code (2 atoms): 7 s on one H100.", "PBEsol single point of elemental Si, in our DFT code (2 atoms): 8 s on one H200.", "RPBE single point of elemental Si, in our DFT code (2 atoms): 7 s on one H200.", "r²SCAN transmission in our DFT code (56 atoms): 11,322 s on 32 vCPUs (AMD EPYC).", "PBEsol transmission in our DFT code (56 atoms): 27,256 s on 32 vCPUs (Intel Xeon).", "transmission in our DFT code, with no result as it passed its time limit: 36,004 s on 32 vCPUs (Intel Xeon).", "LAK transmission in our DFT code (56 atoms): 1,049 s on one H100.", "transmission in our DFT code, with no result as it passed its time limit: 7,204 s on one H100.", "PBEsol+SOC transmission in our DFT code (56 atoms): 13,136 s on 32 vCPUs (AMD EPYC)."]}